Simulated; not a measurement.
{"molecule": "ZrCpH2", "what": "The cross section and rate for the ionisation of (cyclopentadienyl)dihydridozirconium by electrons, with its polarisability, in the gas", "formula": "C5H7Zr", "ligands": {"Cp": "cyclopentadienyl"}, "about": "Each species is calculated as one molecule in vacuum, in its lowest form found. Molecules are chosen to fill series, and some have never been made.", "series": ["The ions of MCpH2, in the gas", "The ions of ZrH2X, in the gas", "The ions of ZrCpX2, in the gas", "The ions of ZrCpHₙ, in the gas"], "method": {"structure": "The lowest form found of the neutral, a doublet, from starts that the learned potential OrbMol-v2 proposed. It was relaxed in ωB97X-D3(BJ), in PySCF.", "cross_section": "The binary-encounter-Bethe (BEB) model of Kim and Rudd (Phys. Rev. A 50, 3954), a formula with no fitted constant, on the binding and kinetic energies of Hartree–Fock orbitals from PySCF 2.15.1. Those are in def2-TZVP. The level with the largest share (99%) of the orbital that ωB97X-D3(BJ)'s ion lacks is moved to ωB97M-V's vertical ionisation energy, as is any that lies above that, and the others keep Hartree–Fock's energies, which are often too deep. The rates depend strongly on those levels, so they're rougher than the peak. It's the total over all the ions that a collision gives, but leaves out excitation followed by autoionisation. Orbitals of like energies are listed together. Atoms beyond Ne have that basis uncontracted, and SBKJC core potentials, after Huo and Kim (Chem. Phys. Lett. 319, 576). Ionisation from those cores is left out.", "on_G₀W₀'s_levels": "The same sum, on ωB97X-D3(BJ)'s orbitals in that basis, with their binding energies from PySCF's G₀W₀ (density-fitted, by analytic continuation), and with no level moved. Each estimates a band of the photoelectron spectrum, without spin–orbit coupling, though beyond about 20 eV a real band often breaks up into satellites. Levels that DFT puts deeper than 40 eV only keep DFT's energies, and are marked so. A level's make-up is Löwdin's, in the free atoms' orbitals. Each spin has levels of its own, which only roughly stand for the ion's multiplets.", "dipole_and_polarisability": "ωB97M-V without its VV10 term, in PySCF, with all electrons in x2c-TZVPPall and diffuse functions. The polarisability is the electronic part alone, from the dipole in small static fields."}, "checks_against_measurements": ["On 1 measured peak cross section of a transition metal's compound, BEB on Hartree–Fock's levels is off by 0.30 Å² (2.0%), but that is too few to judge. BEB on G₀W₀'s levels is off by 9.7%.", "The rates, and the cross sections away from the peak, aren't checked.", "On 23 measured first photoelectron bands of transition metals' compounds (mostly closed shells), G₀W₀ is off by a mean of 0.25 eV (2.6%) and at most 0.7 eV, which passes the limit of 5% that was set beforehand. Their deeper levels aren't checked.", "On 16 measured polarisabilities (of hydrides, halides, three metallocenes and OsO4), ωB97M-V is off by a mean of 0.31 Å³ (3.6%), which passes the limit of 6% that was set beforehand, as do its trends. It had no case like this one, so this counts as unchecked."], "vertical_ionisation_energy_eV": {"ωB97M-V": 6.59, "PBE0-D3(BJ)": 6.6, "r²SCAN-D4": 6.64, "B2GP-PLYP-D3(BJ)": 6.57, "CCSD(T)": 6.62}, "Hartree–Fock_orbitals_[binding_eV,kinetic_eV,electrons]": [[7.7, 31.2, 1, "moved to the ionisation energy"], [9.5, 25.5, 2], [9.8, 29.1, 2], [10.3, 21.4, 2], [10.8, 16.0, 1], [10.8, 17.9, 1], [14.9, 36.6, 4], [15.1, 25.6, 2], [15.6, 34.0, 4], [19.8, 26.0, 2], [20.7, 35.7, 4], [26.7, 41.4, 4], [32.3, 39.4, 2], [40.0, 41.3, 2], [41.1, 40.3, 3], [41.7, 40.3, 1], [68.1, 27.7, 2], [306.2, 435.9, 10]], "BEB_cross_section_Å²": {"8 eV": 0.258, "10 eV": 0.712, "12 eV": 2.08, "15 eV": 4.15, "20 eV": 7.7, "30 eV": 12.4, "50 eV": 16.0, "70 eV": 16.5, "100 eV": 15.8, "200 eV": 12.3, "500 eV": 7.14, "1000 eV": 4.31}, "its_peak": {"eV": 68, "Å²": 16.5}, "BEB_rate_coefficient_for_Maxwellian_electrons_m³_per_s": {"kT = 2 eV": {"value": 1.2e-15, "with_the_methods'_highest_and_lowest_ionisation_energies": [1.1e-15, 1.2e-15]}, "kT = 3 eV": {"value": 6.4e-15, "with_the_methods'_highest_and_lowest_ionisation_energies": [6.4e-15, 6.5e-15]}, "kT = 5 eV": {"value": 3.2e-14, "with_the_methods'_highest_and_lowest_ionisation_energies": [3.1e-14, 3.2e-14]}, "kT = 10 eV": {"value": 1.3e-13, "with_the_methods'_highest_and_lowest_ionisation_energies": [1.3e-13, 1.3e-13]}}, "on_G₀W₀'s_levels": {"G₀W₀_levels_[binding_eV,kinetic_eV,electrons,make-up]": [[6.6, 31.8, 1, "76% Zr 4d"], [9.2, 21.5, 2, "52% H 1s, 38% C 2p"], [9.6, 30.4, 2, "82% C 2p"], [9.8, 27.1, 2, "44% C 2p, 30% Zr 4d"], [10.1, 19.2, 2, "50% H 1s, 21% Zr 4d"], [13.6, 37.2, 4, "78% C 2p"], [13.7, 27.0, 2, "86% C 2p"], [14.2, 34.6, 4, "70% C 2p, 26% H 1s"], [18.0, 26.4, 2, "56% C 2p, 29% H 1s"], [18.4, 36.6, 4, "49% C 2p, 25% C 2s"], [23.0, 42.2, 4, "55% C 2s, 29% C 2p"], [27.3, 39.9, 2, "62% C 2s, 23% C 2p"], [36.0, 40.6, 3, "97% Zr 4p"], [36.7, 40.5, 3, "97% Zr 4p"], [60.3, 27.8, 2, "97% Zr 4s", "DFT's"], [280.2, 435.4, 10, "99% C 1s", "DFT's"]], "BEB_cross_section_Å²": {"8 eV": 0.251, "10 eV": 0.824, "12 eV": 2.46, "15 eV": 4.93, "20 eV": 8.96, "30 eV": 14.2, "50 eV": 18.0, "70 eV": 18.5, "100 eV": 17.6, "200 eV": 13.6, "500 eV": 7.83, "1000 eV": 4.72}, "its_peak": {"eV": 66, "Å²": 18.5}, "BEB_rate_coefficient_for_Maxwellian_electrons_m³_per_s": {"kT = 2 eV": 1.3e-15, "kT = 3 eV": 7.4e-15, "kT = 5 eV": 3.7e-14, "kT = 10 eV": 1.5e-13}, "agreement": "Its first level, at 6.61 eV, is within 1% of ωB97M-V's vertical ionisation energy. Its peak is 12% above that on Hartree–Fock's levels, and its rate at kT = 3 eV is 16% above theirs."}, "in_ωB97M-V": {"dipole_moment_D": 2.28, "mean_polarisability_Å³": 15.7}, "atoms_in_ωB97X-D3(BJ)_Å": "Zr 0.000 0.000 0.000; C 2.393 -0.069 -0.654; C 2.069 1.260 -0.261; C 1.756 1.248 1.128; C 1.911 -0.087 1.593; C 2.299 -0.892 0.496; H 2.689 -0.393 -1.652; H 2.046 2.135 -0.912; H 1.479 2.111 1.732; H 1.732 -0.436 2.610; H 2.467 -1.970 0.525; H -0.906 1.379 -0.951; H -0.879 -1.033 1.325", "run_times": ["ωB97X-D3(BJ) relaxations of a neutral species, with its vibrations, and its single points in four functionals and with spin–orbit coupling, and its ions at that structure, its Hartree–Fock orbitals and its dipole in small fields, in PySCF (13 atoms): 901 s on 8 vCPUs (Intel Xeon).", "ωB97X-D3(BJ) single points of a neutral and its cation, with the neutral's Hartree–Fock orbitals and G0W0 levels, in PySCF (13 atoms): 154 s on 4 vCPUs (Intel Xeon)."]}